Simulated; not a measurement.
{"title": "HF replacing OCH₃ on (*O)₃Si(OCH₃), on α-cristobalite SiO₂(101) with 4.9 single silanols per nm²", "sort": "exchange of an end group", "process": "chemical etching, by neutral molecules or atoms in a vacuum, with no ions, light or solvent", "equation": "(*O)₃Si(OCH₃) + HF(g) → (*O)₃SiF + CH₃OH(g)", "notation": "A star marks an atom that is bound to the rest of the solid, a dot a dangling bond, and (g) one molecule or atom in the gas.", "surface": "α-cristobalite SiO₂(101) with 4.9 single silanols per nm². On the reacting Si atom, OCH₃ took the place of OH.", "molecules": ["HF, hydrogen fluoride"], "series": [{"series": "A molecule breaks one of a surface atom's bonds (the proton's relay: none; the surface: α-cristobalite SiO₂(101) with 4.9 single silanols per nm²; the site: 1; the bond: to OCH₃; the atom's end groups: (OCH₃); the atom's bonds to the solid: 3)", "what_changes": "the etchant", "here": "HF"}, {"series": "A molecule breaks one of a surface atom's bonds (the etchant: HF; the surface: α-cristobalite SiO₂(101) with 4.9 single silanols per nm²; the site: 1; the bond: to OCH₃; the atom's end groups: (OCH₃); the atom's bonds to the solid: 3)", "what_changes": "the proton's relay", "here": "none"}, {"series": "A molecule breaks one of a surface atom's bonds (the etchant: HF; the proton's relay: none; the surface: α-cristobalite SiO₂(101) with 4.9 single silanols per nm²; the site: 1; the atom's bonds to the solid: 3; the kind of bond: an end group's)", "what_changes": "the atom's end groups", "here": "(OCH₃), bond to OCH₃"}, {"series": "A molecule breaks one of a surface atom's bonds (the etchant: HF; the proton's relay: none; the atom's end groups: (OCH₃); the atom's bonds to the solid: 3; the kind of bond: an end group's)", "what_changes": "the surface and its site", "here": "α-cristobalite SiO₂(101) with 4.9 single silanols per nm²; site 1; (*O)₃Si(OCH₃); bond to OCH₃"}], "method": {"slab": "The slab was cut from the bulk crystal, with two sheets of tetrahedra. Its lowest layers are held at the bulk's places, and their cut bonds are capped with H. Its top was annealed with the learned potential PET-MAD-S 1.6, and r²SCAN+rVV10 then chose among several forms. For this record DFT relaxed all but the 40 held atoms of the slab's 115 (Si₃₂CH₁₈O₆₄), in a periodic cell of 12.86 by 12.86 Å at 99° (1.63 nm²) that is 25 Å high. The cell's sides and the held atoms' places were set beforehand, with our DFT code, another plane-wave PAW code.", "dft": "Plane-wave PAW DFT in VASP 6.6.1, with a cutoff of 500 eV, the Γ point alone, Gaussian smearing of 0.01 eV and a dipole correction. Each gas is one molecule in a box, at the same cutoff. The PAW datasets are VASP's C_GW_new, F_GW_new, H_GW, O_GW_new and Si, whose projectors are applied in real space on slabs. Structures were converged on r²SCAN+rVV10's own forces, to 0.03 eV/Å unless a doubt says otherwise, by our optimiser, in which a learned potential only chooses the next point. Each energy is then a single point from a fresh start, with its total moment held at a whole number. Where a closed shell on a slab had orbitals that polarise easily, or a narrow gap, a start with opposed moments was tried too, and a triplet if that won, if the gap was narrow or, in r²SCAN+rVV10, if one atom had filled and empty levels close together. A molecule with a small gap was tried at other total moments. Other methods began from r²SCAN+rVV10's moments, and on a slab kept an open shell's total. The lowest state is given, and that search can miss a lower one. The values in HSE06-D3(BJ), rev-vdW-DF2 and RPBE are such single points on r²SCAN+rVV10's structures, and not those methods' own minima or saddles. RPBE has no dispersion term, so can put a state that dispersion binds, as it does a large adsorbed molecule, far too high. Short launches in RPBE start each run, seed its spins, and print the charges of r²SCAN+rVV10's orbitals, which they then hold still. Their energies and forces, of which VASP can warn, aren't used. HSE06's exact exchange is on VASP's coarser grid (PRECFOCK = Fast), which by an estimate puts about 1% of such cases off by 0.02 to 0.05 eV, or over 10% of a small value.", "search": "Paths were searched with the potential PET-MAD (PET-MAD-S 1.6, learned from r²SCAN without spin), with D3(BJ) added. From 1 choice of reacting atoms it relaxed 177 poses with the bonds half made, tried to climb from 6 of them to saddles, and drove the bonds from 16 other starts, and found 20 paths, repeats included. 5 of the lowest paths were then tried in DFT. The record gives one that runs downhill from the gas if there is one, and otherwise the lowest, preferring those without side reactions. Each saddle has a negative curvature in DFT, and was followed down on both sides. A lower path, or another reaction altogether, may exist. Any barrier between the gas and the path's start wasn't searched for in DFT. Beside those counts, a second search from 24 new starts, with another learned potential, offered DFT two further paths. The lowest product was also sought by a second search, from new starts.", "clusters": "A value “on a cluster” is the slab's in HSE06-D3(BJ), plus the named method's less HSE06-D3(BJ)'s on CH7FO4Si, which is cut from each structure around the reacting atoms, with H on its 3 cut bonds. A gas is its own cluster. Those runs are PySCF's, all-electron and scalar-relativistic (X2C), with density fitting and no counterpoise correction. The functionals are in x2c-TZVPPall with added diffuse functions, and the VV10 and rVV10 terms are evaluated on densities that were converged without them. CCSD(T) is on restricted Hartree–Fock orbitals in x2c-TZVPPall, with a frozen core, and without the empty natural orbitals that MP2 and HSE06 hardly fill. MP2 adds those orbitals and the step to x2c-QZVPPall with diffuse functions, without extrapolating. Whatever the cluster leaves out, such as most of a molecule's binding by dispersion, stays the hybrid's. As a test of the cut, the change from r²SCAN+rVV10 to HSE06-D3(BJ) in the barrier differs by 0.01 eV between cluster and slab, or 1% of that value. In six steps of deposition, ωB97M-V's values on a cluster lay a mean 0.07 eV (6%) from its values on the whole slab in our DFT code, mostly binding more, and 0.19 eV (25%) for one adsorption.", "zero_point_terms": "They are harmonic, from the vibrations of 11 atoms at and around the reacting bonds, with all the others held. DFT's are from central differences of 0.03 Å, which soften the turning of an X–H, so that a free H₂'s or HF's reads up to about 200i cm⁻¹. "}, "known_errors": ["Where 17 saddles from the same search were set against experiments, mostly for small molecules on silicon and metals, r²SCAN+rVV10's energy from the gas was off by 0.38 eV on average (70% of their mean size), and too low in 16. Against seven measured activation energies of eliminations from silanes, halodisilanes and germanes in the gas, r²SCAN+rVV10 with zero-point terms was off by 0.18 eV on average (8%), and missed our mark on the changes between like reactions (0.28 eV off, or about 100% of their mean size). On those molecules ωB97M-V (7%) and CCSD(T) (5%) met our marks. The highest step of one atom's removal didn't predict the measured activation energies of eight whole etches of Si and SiO₂, and missed our mark. Three of those, all by halogens or their atoms, had a stage for which no path to a stable product was found, and the other five were off by 0.8 eV on average (about 80%). These checks, and any counts of repeated searches, are from calculations in our DFT code, another code. The quickest 26 of 28 steps that were searched afresh in both codes had the same sort of outcome, though in one a search found only a part of the path. Their r²SCAN+rVV10 barriers and other energies differed by a mean 0.018 eV (under 2%), and by at most 0.05 eV but for two reaction energies (0.13 and 0.28 eV), whose searches probably found different products. The other 2 weren't compared.", "In a random 44 steps with a whole barrier, a harder search from another seed moved that by a mean 0.04 eV (3%), and lowered no highest saddle by over 0.05 eV, but in two it found only a barrier 0.3 or 0.5 eV (5 or 48%) higher. Of eight with a partial or stray path, it lowered one by 1.05 eV (75% of those barriers' mean). Of 11 with no barrier, it gave a saddle in one. ", "Energies are electronic ones, extrapolated to no smearing, with no zero-point, thermal or entropy terms and no spin–orbit coupling. They hold for this slab and coverage, and the slab's size wasn't varied for this case."], "reacting_bonds": {"mechanism_searched": "The reacting Si atom gains F, and the O atom from which it parts gains H.", "site_and_mechanism": "directly", "bonds_to_form": ["Si81–F116", "O111–H117"], "bonds_to_break": ["F116–H117", "Si81–O111"]}, "outcome": "One saddle was found on the path.", "values": [{"quantity": "barrier", "definition": "The energy of the saddle less that of the path's start.", "eV": {"r²SCAN+rVV10": 1.13, "CCSD(T) on a cluster": 1.29, "HSE06-D3(BJ)": 1.25, "rev-vdW-DF2": 1.13, "RPBE": 1.37, "ωB97M-V on a cluster": 1.17}, "agreement": "The slab's 3 methods with dispersion span 0.12 eV, or 11% of r²SCAN+rVV10's value.", "zero_point_term_to_add_eV": {"r²SCAN+rVV10": 0.01}}, {"quantity": "saddle's energy from the gas", "definition": "The energy of the saddle less that of the reactants apart. It's negative where the saddle lies below the gas's level.", "eV": {"r²SCAN+rVV10": 0.37, "CCSD(T) on a cluster": 0.63, "HSE06-D3(BJ)": 0.54, "rev-vdW-DF2": 0.44, "RPBE": 0.94, "ωB97M-V on a cluster": 0.48}, "agreement": "The slab's 3 methods with dispersion agree on the sign, and span 0.17 eV, or 46% of r²SCAN+rVV10's value. RPBE, without dispersion, has the same sign as r²SCAN+rVV10.", "zero_point_term_to_add_eV": {"r²SCAN+rVV10": 0.1}}, {"quantity": "reverse barrier", "definition": "The energy of the saddle less that of the path's end.", "eV": {"r²SCAN+rVV10": 1.27, "CCSD(T) on a cluster": 1.49, "HSE06-D3(BJ)": 1.4, "rev-vdW-DF2": 1.27, "RPBE": 1.72, "ωB97M-V on a cluster": 1.35}, "agreement": "The slab's 3 methods with dispersion span 0.13 eV, or 10% of r²SCAN+rVV10's value.", "zero_point_term_to_add_eV": {"r²SCAN+rVV10": -0.03}}, {"quantity": "adsorption energy", "definition": "The energy of the path's start less that of the reactants apart. It's negative where the gas binds, before it reacts. Only places near the reacting sites were searched.", "eV": {"r²SCAN+rVV10": -0.77, "CCSD(T) on a cluster": -0.66, "HSE06-D3(BJ)": -0.71, "rev-vdW-DF2": -0.69, "RPBE": -0.43, "ωB97M-V on a cluster": -0.68}, "agreement": "The slab's 3 methods with dispersion agree on the sign, and span 0.08 eV, or 10% of r²SCAN+rVV10's value. RPBE, without dispersion, has the same sign as r²SCAN+rVV10.", "zero_point_term_to_add_eV": {"r²SCAN+rVV10": 0.09}}, {"quantity": "reaction energy", "definition": "The energy of the products apart less that of the reactants apart. It's negative where the step releases energy. The surface after was relaxed from this path's end, and may not be in its lowest form.", "eV": {"r²SCAN+rVV10": -0.28, "CCSD(T) on a cluster": -0.25, "HSE06-D3(BJ)": -0.25, "rev-vdW-DF2": -0.23, "RPBE": -0.52, "ωB97M-V on a cluster": -0.25}, "agreement": "The slab's 3 methods with dispersion agree on the sign, and span 0.05 eV, or 18% of r²SCAN+rVV10's value. RPBE, without dispersion, has the same sign as r²SCAN+rVV10.", "zero_point_term_to_add_eV": {"r²SCAN+rVV10": 0.06}}, {"quantity": "reaction energy before anything leaves", "definition": "The energy of the path's end less that of the reactants apart.", "eV": {"r²SCAN+rVV10": -0.91, "CCSD(T) on a cluster": -0.86, "HSE06-D3(BJ)": -0.86, "rev-vdW-DF2": -0.83, "RPBE": -0.78, "ωB97M-V on a cluster": -0.86}, "agreement": "The slab's 3 methods with dispersion agree on the sign, and span 0.08 eV, or 9% of r²SCAN+rVV10's value. RPBE, without dispersion, has the same sign as r²SCAN+rVV10.", "zero_point_term_to_add_eV": {"r²SCAN+rVV10": 0.13}}, {"quantity": "desorption energy of what leaves", "definition": "The energy of the products apart less that of the path's end. It includes the surface's relaxation afterwards, and no barrier to it was searched for.", "eV": {"r²SCAN+rVV10": 0.62, "CCSD(T) on a cluster": 0.61, "HSE06-D3(BJ)": 0.61, "rev-vdW-DF2": 0.6, "RPBE": 0.26, "ωB97M-V on a cluster": 0.61}, "agreement": "The slab's 3 methods with dispersion agree on the sign, and span 0.02 eV, or 3% of r²SCAN+rVV10's value. RPBE, without dispersion, has the same sign as r²SCAN+rVV10.", "zero_point_term_to_add_eV": {"r²SCAN+rVV10": -0.07}}], "rate_constants": {"about": "log₁₀ of rates in s⁻¹ over one saddle at one site, by harmonic transition-state theory. Each takes its method's energies, and r²SCAN+rVV10's quantum vibrations of the atoms that the zero-point terms cover, with those under 50 cm⁻¹ raised to that. The spread is that of the methods with dispersion. It isn't the whole error, since tunnelling, other paths, anharmonic motion and the other atoms' entropy are left out. None is given where a barrier is too low for the theory, or from a molecule that the method binds by under 3kT. They haven't been checked against measurements, and aren't rates of growth or etching.", "tables": [{"of": "From the gas over the saddle. It's for a free site and an ideal gas at 1 Torr, and holds while adsorbed molecules mostly desorb again. None is given where they would mostly fill the site.", "rates": [{"celsius": 250, "log10_per_second": {"r²SCAN+rVV10": -2.2, "CCSD(T) on a cluster": -4.8, "HSE06-D3(BJ)": -3.9, "rev-vdW-DF2": -3.0, "RPBE": -7.8, "ωB97M-V on a cluster": -3.4}, "spread_in_decades": 2.6}, {"celsius": 600, "log10_per_second": {"r²SCAN+rVV10": -0.5, "CCSD(T) on a cluster": -2.0, "HSE06-D3(BJ)": -1.5, "rev-vdW-DF2": -1.0, "RPBE": -3.8, "ωB97M-V on a cluster": -1.2}, "spread_in_decades": 1.5}]}, {"of": "From the path's start over the saddle. The molecule can desorb instead, so this doesn't rank gases by how readily they react.", "rates": [{"celsius": 25, "log10_per_second": {"r²SCAN+rVV10": -7.2, "CCSD(T) on a cluster": -9.7, "HSE06-D3(BJ)": -9.1, "rev-vdW-DF2": -7.2, "RPBE": -11.1, "ωB97M-V on a cluster": -7.7}, "spread_in_decades": 2.5}, {"celsius": 250, "log10_per_second": {"r²SCAN+rVV10": 1.2, "CCSD(T) on a cluster": -0.3, "HSE06-D3(BJ)": 0.1, "rev-vdW-DF2": 1.2, "RPBE": -1.1, "ωB97M-V on a cluster": 0.9}, "spread_in_decades": 1.5}, {"celsius": 600, "log10_per_second": {"r²SCAN+rVV10": 5.6, "CCSD(T) on a cluster": 4.8, "HSE06-D3(BJ)": 5.0, "rev-vdW-DF2": 5.6, "RPBE": 4.3, "ωB97M-V on a cluster": 5.5}, "spread_in_decades": 0.8}]}, {"of": "Backwards from the path's end over the saddle. The molecule can desorb instead, so this doesn't rank gases by how readily they react.", "rates": [{"celsius": 25, "log10_per_second": {"r²SCAN+rVV10": -9.1, "CCSD(T) on a cluster": -12.7, "HSE06-D3(BJ)": -11.2, "rev-vdW-DF2": -9.0, "RPBE": -16.6, "ωB97M-V on a cluster": -10.3}, "spread_in_decades": 3.7}, {"celsius": 250, "log10_per_second": {"r²SCAN+rVV10": -0.1, "CCSD(T) on a cluster": -2.2, "HSE06-D3(BJ)": -1.3, "rev-vdW-DF2": 0.0, "RPBE": -4.4, "ωB97M-V on a cluster": -0.8}, "spread_in_decades": 2.2}, {"celsius": 600, "log10_per_second": {"r²SCAN+rVV10": 4.7, "CCSD(T) on a cluster": 3.5, "HSE06-D3(BJ)": 4.0, "rev-vdW-DF2": 4.8, "RPBE": null, "ωB97M-V on a cluster": 4.3}, "spread_in_decades": 1.3}]}]}, "notes": ["A separate search over sites and conformers found no product of this equation alone that lies more than 0.05 eV below this path's."], "states": {"about": "All of these are r²SCAN+rVV10's, unless a key names another method. An atom's number is its place in the cell, and a bonded neighbour is any atom within about 1.3 times the sum of the covalent radii, which at a saddle can be a mere contact. Energies count from the surface before the step, with any arriving gas far away. An imaginary wavenumber is from DFT's curvature along a direction that the optimiser's model gave, so its size is roughly a lower limit. Stiff vibrations are the harmonic ones above 1300 cm⁻¹, of the atoms around the reacting bonds alone. A slab's gap and edges are those of the whole thin slab at its k-points, surface states and underside included, so they aren't the material's own. Where a molecule has no bound empty level, its LUMO is a state of its box. The dipole is the whole cell's, and is positive where its positive end is on top. Bader's charges are from VASP's smooth valence density, in basins that critic2 found, and in tests lay up to 0.23 e from those of our DFT code (about 6% of Si's, and 10% of H's). ", "in_order": [{"state": "the surface before the step", "is": "a minimum", "lengths_Å": {"Si81–O111": 1.62}, "stiff_vibrations_per_cm": [1476, 1487, 1495, 3021, 3098, 3120], "bonded_neighbours_Å": {"Si81": "O78 1.62, O85 1.62, O111 1.62, O57 1.62", "O111": "C112 1.43, Si81 1.62"}, "bader_charges_e": {"Si81": 3.24, "O111": -1.4}, "gap_eV": {"r²SCAN+rVV10": 6.26, "HSE06-D3(BJ)": 7.31}, "band_edges_from_the_vacuum_eV": {"r²SCAN+rVV10": {"highest_filled": -7.68, "lowest_empty": -1.42}, "HSE06-D3(BJ)": {"highest_filled": -8.57, "lowest_empty": -1.26}}, "dipole_e_Å": 0.04, "angles_deg": {"Si81–O111–C112": 125}}, {"state": "the arriving gas", "is": "a molecule of HF", "lengths_Å": {"F116–H117": 0.92}, "stiff_vibrations_per_cm": [4055], "bonded_neighbours_Å": {"F116": "H117 0.92", "H117": "F116 0.92"}, "bader_charges_e": {"F116": -0.77, "H117": 0.77}, "homo_lumo_gap_eV": {"r²SCAN+rVV10": 9.72, "HSE06-D3(BJ)": 10.73}}, {"state": "the path's start", "is": "a minimum", "energy_eV": -0.77, "lengths_Å": {"Si81–F116": 3.64, "O111–H117": 1.43, "F116–H117": 1.0, "Si81–O111": 1.65}, "stiff_vibrations_per_cm": [1469, 1482, 1492, 2627, 3045, 3137, 3149], "bonded_neighbours_Å": {"Si81": "O85 1.61, O78 1.61, O57 1.61, O111 1.65", "O111": "C112 1.45, Si81 1.65", "F116": "H117 1.00", "H117": "F116 1.00"}, "bader_charges_e": {"Si81": 3.24, "O111": -1.38, "F116": -0.81, "H117": 0.77, "sum over the atoms from the gas": -0.05}, "gap_eV": {"r²SCAN+rVV10": 6.65, "HSE06-D3(BJ)": 7.75}, "dipole_e_Å": 0.01}, {"state": "the saddle", "is": "a saddle", "energy_eV": 0.37, "lengths_Å": {"Si81–F116": 2.17, "O111–H117": 1.01, "F116–H117": 1.5, "Si81–O111": 1.77}, "angles_deg": {"H117–F116–Si81": 71, "O111–Si81–F116": 67, "F116–H117–O111": 121, "Si81–O111–H117": 100}, "imaginary_wavenumber_per_cm": 236, "stiff_vibrations_per_cm": [1459, 1471, 1488, 3068, 3097, 3173, 3193], "bonded_neighbours_Å": {"Si81": "O57 1.60, O78 1.61, O85 1.63, O111 1.77, F116 2.17", "O111": "H117 1.01, C112 1.46, Si81 1.77", "F116": "Si81 2.17", "H117": "O111 1.01"}, "bader_charges_e": {"Si81": 3.24, "O111": -1.36, "F116": -0.82, "H117": 0.72}, "gap_eV": {"r²SCAN+rVV10": 6.57, "HSE06-D3(BJ)": 7.6}, "dipole_e_Å": 0.24}, {"state": "the path's end", "is": "a minimum", "energy_eV": -0.91, "lengths_Å": {"Si81–F116": 1.58, "O111–H117": 0.97, "F116–H117": 4.17, "Si81–O111": 4.99}, "stiff_vibrations_per_cm": [1432, 1465, 1484, 1501, 3008, 3077, 3122, 3535], "bonded_neighbours_Å": {"Si81": "F116 1.58, O85 1.61, O57 1.61, O78 1.61", "O111": "H117 0.97, C112 1.43", "F116": "Si81 1.58", "H117": "O111 0.97"}, "bader_charges_e": {"Si81": 3.26, "O111": -1.23, "F116": -0.84, "H117": 0.68}, "gap_eV": {"r²SCAN+rVV10": 5.6, "HSE06-D3(BJ)": 6.66}, "dipole_e_Å": 0.06}, {"state": "the surface after the step", "is": "a minimum", "lengths_Å": {"Si81–F116": 1.58}, "bonded_neighbours_Å": {"Si81": "F116 1.58, O85 1.61, O57 1.61, O78 1.61", "F116": "Si81 1.58"}, "bader_charges_e": {"Si81": 3.26, "F116": -0.84}, "gap_eV": {"r²SCAN+rVV10": 6.7, "HSE06-D3(BJ)": 7.76}, "band_edges_from_the_vacuum_eV": {"r²SCAN+rVV10": {"highest_filled": -8.24, "lowest_empty": -1.54}, "HSE06-D3(BJ)": {"highest_filled": -9.17, "lowest_empty": -1.41}}, "dipole_e_Å": -0.09}, {"state": "the leaving gas", "is": "a molecule of CH₄O", "lengths_Å": {"O111–H117": 0.96}, "stiff_vibrations_per_cm": [1368, 1468, 1486, 1501, 2984, 3040, 3112, 3794], "bonded_neighbours_Å": {"O111": "H117 0.96, C112 1.42", "H117": "O111 0.96"}, "bader_charges_e": {"O111": -1.15, "H117": 0.59}, "homo_lumo_gap_eV": {"r²SCAN+rVV10": 6.37, "HSE06-D3(BJ)": 7.05}}]}, "structures": {"about": "Positions in Å of the reacting groups and the atoms that hold them, with the vacuum along +z. The minima and saddles are r²SCAN+rVV10's. The slab is periodic in its plane, so two bonded atoms may be printed a cell apart.", "the path's start": "O57 5.29 11.12 11.68; O78 3.72 13.06 12.44; Si81 5.12 12.32 12.75; O85 6.36 13.33 12.81; O111 5.00 11.70 14.29; C112 6.15 11.61 15.17; H113 6.91 10.95 14.73; H114 6.57 12.60 15.33; H115 5.80 11.19 16.11; F116 3.49 9.94 14.97; H117 4.08 10.69 14.67", "the saddle": "O57 5.38 11.09 11.74; O78 3.72 13.01 12.50; Si81 5.09 12.22 12.84; O85 6.27 13.34 12.76; O111 5.52 11.95 14.54; C112 6.86 12.04 15.12; H113 7.56 11.52 14.47; H114 7.10 13.09 15.21; H115 6.80 11.56 16.09; F116 3.86 10.71 13.79; H117 4.93 11.16 14.75", "the path's end": "O57 5.32 11.10 11.71; O78 3.75 13.09 12.41; Si81 5.11 12.30 12.77; O85 6.36 13.31 12.84; O111 6.46 8.52 15.74; C112 6.34 9.77 16.42; H113 6.64 10.61 15.78; H114 5.29 9.90 16.68; H115 6.94 9.77 17.33; F116 4.93 11.70 14.22; H117 7.34 8.49 15.31"}, "run_times": ["relaxations with the learned potential PET-MAD and D3(BJ) (115 atoms): 118 s on 8 vCPUs (Intel Xeon).", "search for the step's paths with the learned potential PET-MAD and D3(BJ) (117 atoms): 3,048 s on 16 vCPUs (AMD EPYC).", "starts for a second search with the learned potential PET-MAD and D3(BJ) (117 atoms): 324 s on 8 vCPUs (AMD EPYC).", "searches for saddles and their ends with a learned potential, and not DFT (117 atoms): 114 s on one shared H100.", "single points on a second search's paths with the learned potential PET-MAD and D3(BJ) (117 atoms): 220 s on 4 vCPUs (AMD EPYC).", "search for the lowest product with the learned potential PET-MAD and D3(BJ) (117 atoms): 446 s on 16 vCPUs (AMD EPYC).", "first guesses at the step's saddles with the learned potential PET-MAD and D3(BJ) (117 atoms): 409 s on 16 vCPUs (AMD EPYC).", "relaxations with a learned potential, and not DFT (111 atoms): 23 s on one shared H100.", "checks of the proposed structures with the learned potential PET-MAD and D3(BJ) (117 atoms): 43 s on 8 vCPUs (Intel Xeon).", "single points of a molecule or a capped cluster in HSE06-D3(BJ), ωB97M-V, r²SCAN+rVV10, in a triple-zeta basis, in PySCF, 7 runs (2 to 14 atoms): 10 to 77 s each on 8 vCPUs (AMD EPYC, Intel Xeon).", "CCSD(T) of a molecule or a capped cluster in a triple-zeta basis, with MP2 in a quadruple-zeta one, in PySCF, 4 runs (2 to 12 atoms): 10 to 103 s each on 8 vCPUs (AMD EPYC, Intel Xeon).", "CCSD(T) of a molecule or a capped cluster in a triple-zeta basis, with MP2 in a quadruple-zeta one, in PySCF, 3 runs (14 atoms): 170 to 261 s each on 16 vCPUs (AMD EPYC)."]}